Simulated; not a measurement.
{"conductor": "TiSi2 (C54)", "space_group": "Fddd", "boundary": "(031) twin boundary", "disorientation_deg": 36, "series": ["The resistance of grain boundaries in TiSi2 (C54): twins by 180° about the boundary's normal", "The resistance of the (031) twin boundary in C54 conductors"], "method": "Landauer transmission at zero bias between two semi-infinite perfect crystals, from plane-wave PAW DFT in our DFT code, in r²SCAN, PBEsol and LAK (the meta-GGA of Lebeda, Aschebrock and Kümmel), all on one structure. The junction's potential comes from a slab of 210 atoms, with about 15 Å or more of each crystal, k-points that span 57 Å or more, Fermi–Dirac occupations at 300 K and no search for lower electronic states. Each crystal's potential comes from a bulk run of its own. The plane waves fade out smoothly around 360 eV in r²SCAN, 330 eV in PBEsol and 570 eV in LAK. The conductance per area, G, is averaged over the electrons' energies at 300 K, with the atoms at rest, and is summed over 331 inequivalent k-points in r²SCAN, which the program refined. With G₁ and G₂ the perfect crystals' ballistic conductances, the specific resistance is 1/G − (1/G₁ + 1/G₂)/2, a formula that takes the arriving electrons' directions to be randomised. 1 fΩ m² is 10⁻¹⁵ Ω m². In r²SCAN, PBEsol and LAK we left out the program's second self-consistent run, at 300 K and on refined k-points.", "structure_found_by": "The clean boundary is flat, ordered and at 0 K. 649 trials on interatomic potentials, ranked by the learned potential PET-MAD, proposed its forms, at the crystal's own composition. r²SCAN relaxed the best in a periodic bicrystal, whose boundaries are about 12 Å apart, and this is the lowest that ended soundly, or the simplest that ties with it. It was then set between two perfect crystals at r²SCAN's lattice, which were held at the offset of that bicrystal's grains, and r²SCAN relaxed the 17 Å between them again, in a slab with about 7 Å or more of each.", "tests": "On 15 ordered grain boundaries in 11 conductors, 25 Å of each crystal in the slab changed the resistance by at most 0.5%. Relaxing a region about 10 Å thicker around each of those boundaries changed its resistance by at most 2%. As a second code, SIESTA with TBtrans repeated 200 of our smaller ordered boundaries in PBEsol, on the same structures and by the same formula. Of those, 95 had a guest, and 183 were drawn at random. It gave no result on 2 more. Our DFT code's whole resistance differed from SIESTA's by a median 1.3%, and by at most 20%.", "lab_check": "We found no usable measurement of the resistance of a boundary or fault in such a compound. On elemental metals' clean boundaries this method missed its lab check, as in earlier studies, since real polycrystals resisted up to several times as much.", "results": {"r²SCAN": {"specific_resistance_fOhm_m2": 1.57, "conductance_per_fOhm_m2": 0.3117, "perfect_crystal's_ballistic_conductance_per_fOhm_m2": 0.611, "percent_of_channels_reflected": 48.9, "program's_estimate_of_the_k_sum's_error_in_the_conductance_percent": 0.7}, "PBEsol": {"specific_resistance_fOhm_m2": 1.56, "conductance_per_fOhm_m2": 0.3125, "perfect_crystal's_ballistic_conductance_per_fOhm_m2": 0.61, "percent_of_channels_reflected": 48.8, "program's_estimate_of_the_k_sum's_error_in_the_conductance_percent": 0.7}, "LAK": {"specific_resistance_fOhm_m2": 1.54, "conductance_per_fOhm_m2": 0.3157, "perfect_crystal's_ballistic_conductance_per_fOhm_m2": 0.615, "percent_of_channels_reflected": 48.7, "program's_estimate_of_the_k_sum's_error_in_the_conductance_percent": 0.7}}, "range_across_methods_as_percent_of_their_mean": 1.8, "resistivity_that_one_such_boundary_across_a_line_every_10_nm_would_add_uOhm_cm": {"r²SCAN": 15.7, "PBEsol": 15.6, "LAK": 15.4}, "copper_calculated_likewise": {"boundary": "Σ5 (210)[001] symmetric tilt boundary", "specific_resistance_fOhm_m2": {"r²SCAN": 0.142, "PBEsol": 0.14, "LAK": 0.146}, "this_boundary's_over_that": {"r²SCAN": 11, "PBEsol": 11, "LAK": 11}}, "the_boundary": {"about": "In r²SCAN, for the clean boundary in the periodic bicrystal. A bond joins unlike atoms within 3.47 Å. An atom is disturbed if its neighbours lie, as a root mean square, over a tenth of the shortest bond from their places in either grain.", "lattice_constants_A": [4.779, 8.228, 8.521], "energy_J_m2": 0.749, "excess_volume_A3_per_A2": 0.03, "repeat's_area_A2": 64.2, "the_boundary's_plane_is": "a mirror", "disturbed_atoms_per_nm2": 28.1, "net_bonds_missing_per_nm2": 6.2, "shortest_distances_A": {"bicrystal": {"Si–Si": 2.49, "Si–Ti": 2.53, "Ti–Ti": 2.79}, "bulk": {"Si–Si": 2.52, "Si–Ti": 2.55, "Ti–Ti": 3.19}}}, "its_electrons": {"method": "r²SCAN", "percent_reflected_at_0.15_eV_below_the_Fermi_level_at_it_and_0.15_eV_above": [49, 49, 49], "least_and_most_Bader_charge_e": {"between_the_crystals": {"Si": [-0.7, -0.52], "Ti": [1.19, 1.25]}, "in_the_lower_crystal": {"Si": -0.62, "Ti": 1.25}}}, "structure": {"repeat_in_the_plane_A": [[4.7789, 0.0, 0.0], [0.0, 13.428, 0.0]], "lower_crystal": {"fills_the_heights_below_A": 3.278, "vectors_A": [[-4.7789, 0.0, 0.0], [0.0, -13.428, 0.0], [2.3894, -4.0559, 1.3054]], "atoms_A": [["Ti", 4.182, 5.385, 5.236], ["Ti", 2.987, 6.783, 2.625], ["Si", 1.792, 7.771, -1.258], ["Si", 1.792, 8.59, 1.287], ["Si", 2.987, 5.932, -0.018], ["Si", 2.987, 7.633, 5.268]]}, "atoms_between_A": [["Si", 1.793, 0.478, 3.893], ["Si", 0.596, 7.192, 3.893], ["Ti", 1.785, 9.444, 3.939], ["Ti", 0.604, 2.73, 3.939], ["Si", 0.594, 11.69, 3.965], ["Si", 1.795, 4.976, 3.965], ["Si", 4.175, 9.854, 5.2], ["Si", 2.994, 3.14, 5.2], ["Ti", 4.185, 5.385, 5.242], ["Ti", 2.983, 12.099, 5.242], ["Si", 2.983, 7.635, 5.265], ["Si", 4.185, 0.921, 5.265], ["Ti", 0.584, 8.046, 6.535], ["Ti", 1.805, 1.332, 6.535], ["Si", 0.588, 12.522, 6.524], ["Si", 1.802, 5.808, 6.524], ["Si", 1.767, 10.292, 6.57], ["Si", 0.622, 3.578, 6.57], ["Si", 2.965, 8.452, 7.788], ["Si", 4.203, 1.738, 7.788], ["Ti", 3.011, 3.985, 7.834], ["Ti", 4.158, 10.699, 7.834], ["Si", 4.185, 6.244, 7.889], ["Si", 2.983, 12.958, 7.889], ["Si", 0.632, 4.419, 9.091], ["Si", 1.758, 11.133, 9.091], ["Ti", 0.589, 13.388, 9.215], ["Ti", 1.8, 6.674, 9.215], ["Si", 0.563, 8.923, 9.228], ["Si", 1.827, 2.209, 9.228], ["Si", 4.202, 7.024, 10.374], ["Si", 2.966, 0.31, 10.374], ["Ti", 2.939, 9.31, 10.386], ["Ti", 4.23, 2.596, 10.386], ["Si", 4.156, 11.545, 10.48], ["Si", 3.012, 4.831, 10.48], ["Si", 1.902, 7.411, 11.777], ["Si", 0.487, 0.697, 11.777], ["Ti", 1.77, 11.949, 11.777], ["Si", 1.897, 3.001, 11.777], ["Si", 0.492, 9.715, 11.777], ["Ti", 0.619, 5.235, 11.777], ["Si", 3.012, 4.831, 13.074], ["Si", 4.156, 11.545, 13.074], ["Ti", 2.939, 9.31, 13.168], ["Ti", 4.23, 2.596, 13.168], ["Si", 2.966, 0.31, 13.181], ["Si", 4.202, 7.024, 13.181], ["Si", 1.827, 2.209, 14.326], ["Si", 0.563, 8.923, 14.326], ["Ti", 0.589, 13.388, 14.339], ["Ti", 1.8, 6.674, 14.339], ["Si", 1.758, 11.133, 14.463], ["Si", 0.632, 4.419, 14.463], ["Si", 4.185, 6.244, 15.665], ["Si", 2.983, 12.958, 15.665], ["Ti", 3.011, 3.985, 15.72], ["Ti", 4.158, 10.699, 15.72], ["Si", 2.965, 8.452, 15.766], ["Si", 4.203, 1.738, 15.766], ["Si", 1.767, 10.292, 16.985], ["Si", 0.622, 3.578, 16.985], ["Si", 1.802, 5.808, 17.03], ["Si", 0.588, 12.522, 17.03], ["Ti", 0.584, 8.046, 17.02], ["Ti", 1.805, 1.332, 17.02], ["Si", 2.983, 7.635, 18.289], ["Si", 4.185, 0.921, 18.289], ["Ti", 2.983, 12.099, 18.312], ["Ti", 4.185, 5.385, 18.312], ["Si", 4.175, 9.854, 18.355], ["Si", 2.994, 3.14, 18.355], ["Si", 0.594, 11.69, 19.589], ["Si", 1.795, 4.976, 19.589], ["Ti", 0.604, 2.73, 19.615], ["Ti", 1.785, 9.444, 19.615], ["Si", 1.793, 0.478, 19.661], ["Si", 0.596, 7.192, 19.661]], "upper_crystal": {"fills_the_heights_above_A": 20.276, "vectors_A": [[4.7789, 0.0, 0.0], [0.0, 13.428, 0.0], [-2.3894, 4.0559, 1.3054]], "atoms_A": [["Ti", 0.597, 8.043, 17.013], ["Ti", 1.792, 6.645, 14.402], ["Si", 2.987, 5.657, 10.519], ["Si", 2.987, 4.838, 13.064], ["Si", 1.792, 7.496, 11.759], ["Si", 1.792, 5.795, 17.046]]}}, "run_times": ["r²SCAN relaxation between two leads, in our DFT code (138 atoms): 142 s on 32 vCPUs (Intel Xeon).", "r²SCAN transmission in our DFT code (210 atoms): 1,316 s on 32 vCPUs (Intel Xeon).", "PBEsol transmission in our DFT code (210 atoms): 2,136 s on 32 vCPUs (Intel Xeon).", "LAK transmission in our DFT code (210 atoms): 5,563 s on 32 vCPUs (Intel Xeon)."]}